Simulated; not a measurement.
{"compound": "Ga2(dmae)2(Me)4", "formula": "C12H32Ga2N2O2", "g_per_mol": 375.8, "ligands_with_charges_guessed_from_their_bond_lengths": {"dmae": "CN(C)CC[O-], bound by 1 N and 1 O to 2 metal atoms in the start", "Me": "[CH3-], bound by 1 C in the start"}, "crystal": "This packing is hypothetical. The start is the measured structure of In2(dmae)2(Me)4 (at 150 K, Basharat et al., 2007, doi:10.1021/ic701372b; COD 4339026), with its In replaced by Ga. A real crystal of the compound, if there is one, may pack or join in another way, which would probably make it less volatile. As it's used here, it's in Pccn and is made of molecules, with 4 C12H32Ga2N2O2 in a primitive cell.", "method": "Plane-wave PAW DFT in VASP 6.6.1, at 520 eV, without spin–orbit coupling. rev-vdW-DF2 relaxed the crystal, with its cell and in its starting symmetry unless a mode at Γ proved clearly unstable, and the free molecule. r²SCAN-D4, r²SCAN+rVV10 and, in all but the dearest crystals, PBE0-D4 are single points on those structures. The compound is taken to stay this crystal and to evaporate whole: melting, other crystal forms, the loss of a ligand and decomposition weren't calculated, so a value doesn't show that it can be sublimed. Each molecule is in a cube that keeps it over 9 Å from its images, with a dipole correction. The crystal's k-mesh is 2×2×1 for its energies, in a primitive cell of 10.1×11.4×15.1 Å, and repeats over at least 10.5 Å for its relaxation. PBE0's exact exchange is cut off at 7 Å in both phases. No other size of molecule was tried in the vapour. Every method shares rev-vdW-DF2's harmonic vibrations. The crystal has no thermal expansion or disorder, which overstates the entropy of sublimation and the pressure. The gas is ideal, with one conformer and any mirror image. Above its melting point the real pressure is the liquid's, which is lower. The vibrations come from finite differences, of 0.015 Å in the gas and 0.015 Å in the crystal, in a cell of 400 atoms at one k-point, with Phonopy and no dipole–dipole correction. Imaginary modes count as real, and none as under 8 cm⁻¹. By our own approximation, each group that can turn has a weak further spring, so that its entropy tends to a free rotor's and doesn't grow without limit.", "known_errors": ["In a check against measurements, rev-vdW-DF2 met our marks for enthalpies and temperatures, but missed our mark for changes between like compounds. They're mostly halides, carbonyls, cyclopentadienyls and β-diketonates, with no amide or alkoxide. Some vibrations, single points and gases' shapes were redone after its first scores.", "On 69 measured crystals the enthalpy's mean error was 13% in rev-vdW-DF2, 13% in r²SCAN-D4, 19% in r²SCAN+rVV10 and 11% in PBE0-D4, with biases of +8%, +3%, +17% and +3%. Part of that is the measurements', as two of one compound differ by 13% on average, in the 39 that have several. In rev-vdW-DF2 the change between 92 like pairs was off by 14 kJ/mol (81% of its mean size), with the right sign in 40 of the 53 changes of 10 kJ/mol or more.", "On 29, the kelvins at which a measured pressure is reached were off by 8%, 12%, 8% and 12%, in that order of methods, and the pressures by a mean 1.0, 1.6, 1.0 and 1.7 powers of ten. For the 16 metal-organics, hypothetical packings included, log10 of the calculated pressure over the measured one averaged +1.2, +1.9, +0.1 and +2.4, and 9 M(acac)3's entropies of sublimation were 12 to 20% too high, which r²SCAN+rVV10's high enthalpies offset.", "Hypothetical packings were off by 24% in 25 enthalpies and 15% in 6 temperatures, in rev-vdW-DF2. The worst temperature, ZrBr4's, was off by -44%.", "A second DFT program, our DFT code, repeated 44 early crystals' static energies on the same structures. It differed by a mean 1.5% in r²SCAN+rVV10, but was always lower in rev-vdW-DF2: by 4 to 7% for compounds with carbon, and by up to 18% for halides.", "In small crystals, 680 eV (six tested) or finer grids (five) moved the static energies by 0.6% at most. Another 3 Å on the least vacuum and the mesh's least repeat (eleven) moved them by up to 0.3%, or 2% in SbI3. A larger cell for the vibrations moved six crystals' entropies by up to 1.6%, and their lowest optical modes by up to 7%, but in 39 whose first cell had forces of over 0.04 eV/Å it moved the entropy by up to 6%, and in 17 of those a low mode by 10 to 58%. ", "For a random 30 early molecules of over 35 atoms, a longer search of the gas's shapes, from another seed, gained at most 0.6 kJ/mol (0.3% of the static energy). "], "spin": {"net_unpaired_electrons": "0", "about": "No other spin of the crystal's own molecule was calculated. The monomer's spin was chosen separately."}, "sublimation": [{"change": "Ga2(dmae)2(Me)4, crystal → Ga2(dmae)2(Me)4, gas", "static_energy_kJ_per_mol": {"rev-vdW-DF2": 115.3, "r²SCAN-D4": 109.4, "r²SCAN+rVV10": 120.8, "PBE0-D4": 105.9, "range": "14.9 kJ/mol, 13% of their mean size"}, "enthalpy_at_298_K_kJ_per_mol": {"rev-vdW-DF2": 110.9, "r²SCAN-D4": 104.9, "r²SCAN+rVV10": 116.3, "PBE0-D4": 101.4, "range": "14.9 kJ/mol, 14% of their mean size"}, "entropy_at_298_K_and_1_bar_J_per_mol_K": 241, "zero_point_change_kJ_per_mol": -3.5}, {"change": "1/2 Ga2(dmae)2(Me)4, crystal → GaC6H16NO (the monomer), gas", "static_energy_kJ_per_mol": {"rev-vdW-DF2": 104.5, "r²SCAN-D4": 107.0, "r²SCAN+rVV10": 114.0, "PBE0-D4": 105.1, "range": "9.5 kJ/mol, 9% of their mean size"}, "enthalpy_at_298_K_kJ_per_mol": {"rev-vdW-DF2": 99.6, "r²SCAN-D4": 102.1, "r²SCAN+rVV10": 109.1, "PBE0-D4": 100.1, "range": "9.5 kJ/mol, 9% of their mean size"}, "entropy_at_298_K_and_1_bar_J_per_mol_K": 207, "zero_point_change_kJ_per_mol": -3.4}], "vapour_pressure_over_the_crystal": {"°C": [25, 50, 100, 150], "log10_Pa": {"rev-vdW-DF2": [0.0], "r²SCAN-D4": [-0.8, 0.6, 2.9, 4.6], "r²SCAN+rVV10": [-2.7, -1.1, 3.2], "PBE0-D4": [-0.2, 1.2, 3.4, 5.0]}, "K_at_which_it_is_133_Pa_(1_Torr)": {"rev-vdW-DF2": 370, "r²SCAN-D4": 355, "r²SCAN+rVV10": 392, "PBE0-D4": 343, "range": "49 K, 13% of their mean size"}, "share_of_the_molecules_there": {"Ga2(dmae)2(Me)4": {"rev-vdW-DF2": 0.59, "r²SCAN-D4": 0.96, "r²SCAN+rVV10": 0.86, "PBE0-D4": 0.97}, "GaC6H16NO (the monomer)": {"rev-vdW-DF2": 0.41, "r²SCAN-D4": 0.043, "r²SCAN+rVV10": 0.14, "PBE0-D4": 0.027}}}, "parts_of_the_first_static_energy_kJ_per_mol": {"parting_the_rigid_molecules_in_rev-vdW-DF2": 118.7, "their_relaxing_in_the_gas_in_rev-vdW-DF2": -3.4, "the_D4_term_of_r²SCAN-D4": 72.2, "the_D4_term_of_PBE0-D4": 113.4}, "in_rev-vdW-DF2": {"mean_bonds_Å": {"relaxed_crystal": {"Ga–O": 2.03, "Ga–C": 1.984, "Ga–N": 2.443}, "gas": {"Ga–O": 2.022, "Ga–C": 1.98, "Ga–N": 2.523}}, "crystal": {"stability": "In its first symmetry it had an imaginary mode at Γ, so it was pushed along that and relaxed again. That lowered it by 0.4 kJ/mol, and every value is of this lower form, of which the measured one may be an average.", "density_g_per_cm3": 1.432, "short_contacts_between_molecules_Å": {"H···H": 2.26, "C···H": 2.88, "C···C": 3.67}, "lowest_optical_modes_at_Γ_cm-1": "10 19 22 24 26 29 30 32 34 40 41 42", "space_group": "Pna2_1", "hall_symbol": "P 2c -2n", "cell_Å_and_degrees": [10.095, 15.134, 11.408, 90.0, 90.0, 90.0], "fractional_sites": "Ga 0.1202 0.0394 0.5788; Ga 0.3694 0.9701 0.4251; O 0.2300 0.0725 0.4450; O 0.2762 0.9472 0.5722; N 0.9967 0.1638 0.4895; N 0.4809 0.8425 0.5042; C 0.1852 0.1324 0.3593; C 0.2926 0.8685 0.6364; C 0.8888 0.1306 0.4155; C 0.9445 0.2274 0.5753; C 0.5834 0.8692 0.5883; C 0.5368 0.7848 0.4136; C 0.1019 0.2038 0.4178; C 0.3681 0.8004 0.5635; C 0.9736 0.9540 0.5550; C 0.1676 0.1043 0.7238; C 0.5299 0.0451 0.4302; C 0.2940 0.9077 0.2866; H 0.1280 0.0982 0.2895; H 0.2709 0.1644 0.3156; H 0.3451 0.8818 0.7199; H 0.1950 0.8398 0.6601; H 0.8455 0.1849 0.3623; H 0.8103 0.1021 0.4705; H 0.9249 0.0789 0.3558; H 0.0259 0.2519 0.6305; H 0.8712 0.1942 0.6316; H 0.8967 0.2849 0.5322; H 0.6186 0.8116 0.6400; H 0.6683 0.8976 0.5412; H 0.5446 0.9194 0.6490; H 0.4589 0.7664 0.3509; H 0.6160 0.8202 0.3665; H 0.5784 0.7232 0.4516; H 0.1656 0.2427 0.4769; H 0.0601 0.2498 0.3513; H 0.3030 0.7734 0.4946; H 0.4005 0.7441 0.6193; H 0.9655 0.9339 0.4625; H 0.8772 0.9808 0.5829; H 0.9932 0.8941 0.6072; H 0.2325 0.0626 0.7783; H 0.0795 0.1219 0.7758; H 0.2218 0.1655 0.7025; H 0.5529 0.0652 0.5208; H 0.6169 0.0111 0.3933; H 0.5127 0.1057 0.3788; H 0.2157 0.9484 0.2464; H 0.3701 0.8947 0.2194; H 0.2491 0.8441 0.3117"}, "gas": {"Ga2(dmae)2(Me)4": {"search": "The learned potential OrbMol-v2 relaxed 16 shaken starts, with any groups turned, and no other isomer tried. DFT relaxed the shape that it has in the crystal's start, and the potential's lowest. The second ended lower, by 0.3 kJ/mol.", "ligand_atoms_at_bonding_distance": "Ga has 2 C and 1 N and 2 O (×2)", "dipole_D": 0.47, "symmetry_within_0.3_Å": {"symmetry_number": 1, "is_chiral": true}, "lowest_modes_cm-1": "18 28 39 55 69 89 99 103 107 113 118 124", "structure_Å": "Ga 1.558 -0.381 -0.019; Ga -1.533 0.443 -0.045; O -0.018 -0.410 -1.192; O 0.140 0.852 0.883; N 2.195 -1.851 -1.927; N -2.240 1.709 2.057; C -0.171 -1.283 -2.286; C 0.204 1.436 2.160; C 2.707 -1.041 -3.036; C 3.148 -2.906 -1.583; C -2.603 0.783 3.132; C -3.322 2.667 1.831; C 0.866 -2.402 -2.220; C -0.970 2.392 2.339; C 2.935 0.980 -0.412; C 1.598 -1.860 1.305; C -2.451 -1.221 0.517; C -2.139 1.873 -1.268; H -0.078 -0.724 -3.240; H -1.179 -1.742 -2.285; H 0.205 0.664 2.959; H 1.145 2.010 2.271; H 2.791 -1.639 -3.968; H 3.701 -0.654 -2.775; H 2.046 -0.184 -3.220; H 4.099 -2.454 -1.265; H 3.349 -3.577 -2.445; H 2.751 -3.507 -0.754; H -2.736 1.317 4.097; H -3.545 0.278 2.877; H -1.829 0.015 3.256; H -4.236 2.128 1.539; H -3.543 3.263 2.742; H -3.048 3.353 1.018; H 0.608 -3.087 -1.396; H 0.865 -2.987 -3.167; H -0.865 3.212 1.609; H -0.964 2.836 3.360; H 3.921 0.538 -0.624; H 3.046 1.648 0.456; H 2.636 1.597 -1.272; H 0.829 -2.616 1.080; H 1.382 -1.460 2.309; H 2.576 -2.362 1.352; H -3.488 -1.044 0.842; H -2.484 -1.929 -0.326; H -1.906 -1.709 1.340; H -1.989 1.544 -2.308; H -3.203 2.123 -1.141; H -1.543 2.786 -1.120"}, "GaC6H16NO (the monomer)": {"search": "The learned potential OrbMol-v2 relaxed 24 shaken starts, with its groups turned and its ligands swung about the metal. DFT relaxed the shape that it has in the crystal's start, and the potential's lowest. They ended within 0.3 kJ/mol.", "net_unpaired_electrons": 0, "ligand_atoms_at_bonding_distance": "Ga has 2 C and 1 N and 1 O", "dipole_D": 4.75, "symmetry_within_0.3_Å": {"symmetry_number": 1, "is_chiral": true}, "lowest_modes_cm-1": "34 97 109 122 135 150 169 178 193 245 248 277", "structure_Å": "Ga 0.696 -0.068 0.492; O -0.832 -0.145 1.583; N -0.709 0.079 -1.194; C -1.999 0.225 0.904; C -0.799 1.468 -1.685; C -0.369 -0.823 -2.308; C -1.975 -0.331 -0.524; C 1.653 1.663 0.539; C 1.577 -1.830 0.329; H -2.139 1.331 0.874; H -2.891 -0.185 1.417; H -1.567 1.549 -2.477; H 0.173 1.778 -2.091; H -1.062 2.141 -0.860; H -0.267 -1.849 -1.933; H 0.588 -0.512 -2.752; H -1.149 -0.796 -3.092; H -1.970 -1.431 -0.467; H -2.848 -0.009 -1.125; H 0.967 2.509 0.689; H 2.234 1.839 -0.381; H 2.365 1.657 1.379; H 2.175 -2.023 1.233; H 2.258 -1.875 -0.534; H 0.838 -2.640 0.242"}}}, "run_times": ["r²SCAN single point on a molecule, to choose its spin, in VASP, 2 runs (25 to 50 atoms): 43 to 159 s each on 16 vCPUs (AMD EPYC).", "rev-vdW-DF2 relaxation of a crystal and its cell in VASP, 2 runs (200 atoms): 1,623 to 1,745 s each on 16 vCPUs (AMD EPYC).", "rev-vdW-DF2 force constants of a crystal by finite differences in VASP, 57 runs (400 atoms): 2,131 to 4,960 s each on 32 vCPUs (AMD EPYC, Intel Xeon).", "phonons and free energies from the force constants, in Phonopy, 2 runs (200 atoms): 5 to 12 s each on 4 vCPUs (AMD EPYC).", "single points on a crystal, up to r²SCAN+rVV10, in VASP (200 atoms): 814 s on 16 vCPUs (AMD EPYC).", "single points on a crystal, up to PBE0, in VASP (200 atoms): 3,993 s on 16 vCPUs (AMD EPYC).", "rev-vdW-DF2 single point on a molecule in its crystal's shape, in VASP (50 atoms): 169 s on 16 vCPUs (AMD EPYC).", "a search of a molecule's shapes, with the learned potential OrbMol-v2, 3 runs (25 to 50 atoms): 47 to 93 s each on 8 vCPUs (AMD EPYC, Intel Xeon).", "rev-vdW-DF2 relaxation of a molecule in VASP, 4 runs (25 to 50 atoms): 287 to 1,348 s each on 16 vCPUs (AMD EPYC, Intel Xeon).", "rev-vdW-DF2 force constants of a molecule by finite differences in VASP, 11 runs (25 to 50 atoms): 1,418 to 2,261 s each on 16 vCPUs (AMD EPYC, Intel Xeon).", "single points on a molecule, up to r²SCAN+rVV10, in VASP, 2 runs (25 to 50 atoms): 214 to 557 s each on 16 vCPUs (AMD EPYC, Intel Xeon).", "single points on a molecule, up to PBE0, in VASP, 2 runs (25 to 50 atoms): 77 to 221 s each on 16 vCPUs (AMD EPYC, Intel Xeon)."]}